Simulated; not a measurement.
{"formula": "In2GeSe", "space_group": "I-42d", "property": "electronic permittivity and Born charges", "method": {"name": "HSE06 perturbation theory, with the ions held, on the structure from r²SCAN+rVV10", "program": "dft", "known_error": "In our tests of HSE06 on 19 crystals without moments, the electronic permittivity was typically 2% from the measured one, and at worst 35% too low."}, "notes": ["The structure's stability wasn't tested in HSE06."], "caution": "Some of these results are doubtful; see the notes after them.", "structure": {"cell": {"a": 6.122, "c": 12.458}, "sites": [["In", "8d", 0.2283, 0.25, 0.125], ["Ge", "4a", 0, 0, 0], ["Se", "4b", 0, 0, 0.5]], "relaxed_in": "r²SCAN+rVV10", "starting_structure": "a calculated one from the Alexandria database"}, "values": {"electronic_permittivity": null, "refractive_index": null, "principal_refractive_indices": null, "birefringence": null, "reflectance_below_the_gap": null, "electronic_polarisability_Å3_per_formula_unit": null, "electronic_permittivity_tensor": null, "born_charges_e": null}, "ground_state": {"method": "r²SCAN+rVV10", "program": "dft", "energy_above_hull_meV_per_atom": 15, "magnetic_order": "none"}, "notes_on_the_results": {"notes": ["The numbers that follow are only as calculated, and are too unsure to count as results. The response to a field didn't converge with the k-points of our usual mesh, and no finer one was run.", "Electronic permittivity ε∞, with the ions held: 10.73 in the plane of a and b and 11.38 along c, with a mean of 10.94. Well below the gap and above the vibrations, the mean gives a refractive index of 3.308, and the birefringence is 0.099, with the higher index for a field along c.", "Born charges in e, as means over directions: In +2.36, Ge −1.16, Se −3.57.", "Where the gap without exact exchange is narrow or closed, as it is here, HSE06's electronic permittivity can be far off.", "The remaining notes are on the crystal's structure and ground state.", "In r²SCAN+rVV10, a gap as narrow as this crystal's is often half the real one, or less."]}, "run_times": {"this_property": ["HSE06 single point (8 atoms, 32 k-points): 16 s on 16 vCPUs (AMD EPYC).", "HSE06 DFPT permittivity and Born charges with their ground state (8 atoms, 32 k-points): 12 min on 16 vCPUs (AMD EPYC).", "Together these used 3.2 vCPU-hours."]}}